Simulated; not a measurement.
{"formula": "Tb2O3", "space_group": "C2/m", "property": "refractive index and optical absorption", "method": {"name": "r²SCAN by independent particles, moved to HSE06's gap, without excitons, local fields, phonons or spin–orbit coupling", "program": "our DFT code"}, "notes": ["The 4f electrons of Tb are held in the core, so every transition from or to them is missing, and the real crystal can absorb light below these onsets.", "Coordinates of k are in the reciprocal axes of the conventional cell.", "The remaining notes are on the crystal's structure and ground state.", "A real form can lie above another if it is made at high pressure or temperature. DFT can also misrank two forms, as r²SCAN puts rutile above anatase, and hcp Co above bcc.", "Tb is calculated as trivalent, with its 4f electrons held in the core, so their moment and levels are left out. Its PAW file is pslibrary's, regenerated with an added f projector that was set by agreement with VASP.", "Tb's filled 4f level can really lie above the anions' bands, and narrow the gap greatly.", "The gap in r²SCAN is usually too narrow, unless a real 4f level lies inside it."], "caution": "The crystal's structure or ground state is in some doubt; see the notes after the results.", "structure": {"cell": {"a": 13.984, "b": 3.515, "c": 8.656, "beta": 100.03}, "sites": [["Tb", "4i", 0.135, 0, 0.4872], ["Tb", "4i", 0.1906, 0, 0.1374], ["Tb", "4i", 0.4668, 0, 0.1872], ["O", "2a", 0, 0, 0], ["O", "4i", 0.0282, 0, 0.6562], ["O", "4i", 0.2946, 0, 0.3759], ["O", "4i", 0.3251, 0, 0.0294], ["O", "4i", 0.3718, 0, 0.7171]], "relaxed_in": "r²SCAN", "starting_structure": "a measured one from the Crystallography Open Database"}, "values": {"refractive_index_at_long_wavelengths": 1.97, "electronic_permittivity": 3.88, "refractive_index_at_589_nm": 2.0, "refractive_index_at_589_nm_by_polarisation": {"at 12° from a": 1.97, "at 22° from c": 2.01, "along b": 2.02}, "birefringence_at_long_wavelengths": 0.041, "birefringence_at_589_nm": 0.044, "abbe_number": 46, "onset_of_direct_absorption_at_1_per_μm_eV": 5.8, "onset_above_band_gap_eV": 0.31, "onset_of_direct_absorption_at_10_per_μm_eV": 6.35, "direct_absorption_at_589_nm_per_μm": 0, "efficiency_of_an_ideal_solar_cell_0.5_μm_thick_by_direct_absorption_percent": 0.0}, "measured": ["Measured on Tb2O3 (cubic C-type, Ia-3): electronic permittivity 4.5.", "Measured on Tb2O3 (Ia-3): refractive index 1.964 (at 589 nm).", "Measured on Tb2O3 (Ia-3): refractive index 1.94 (ceramic)."], "ground_state": {"method": "r²SCAN", "program": "our DFT code", "energy_above_hull_meV_per_atom": 23, "magnetic_order_without_4f_moments": "none"}, "notes_on_the_results": {"notes": ["Every transition is moved up by 1.02 eV, which makes the least direct gap 5.67 eV, as in HSE06. The band gap in HSE06 is 5.49 eV, and without phonons nothing is absorbed between the two.", "The transition across r²SCAN's least direct gap, at a point near k = (0.88, 0, −0.06), is weak: its Kane energy 2|p|²/m is 0.02 eV, as a mean over polarisations. The first transition at that point whose mean Kane energy is 1 eV or more lies 1.19 eV higher.", "Some polarisation reaches 1 per μm at 5.75 eV, and at 5.97 eV all of them do, a spread of 0.21 eV. The first polarisation lies at 41° from c and the last along b, 90° apart.", "Up to 13 eV, the mean ε₂, smoothed by 0.1 eV, has a peak of 6.4 at 9.4 eV.", "The onsets share the error of HSE06's gap. In our tests on crystals other than halides to which it gave 4 to 6 eV, HSE06 missed 14 measured band gaps by 0.4 eV on average, nearly always too narrow, and 28 edges of absorption by as much, either way.", "The remaining notes are on the crystal's structure and ground state.", "The crystal lies 23 meV per atom above another structure of this formula, a measured one (COD 1537837) in space group Ia-3."], "on_the_method": {"known_error": "We have no test with 4f electrons held in the core, and in our tests on 54 other crystals with direct gaps over 1.2 eV, it missed the refractive index measured below the gap by 3% on average."}}, "run_times": {"this_property": ["Our DFT code, HSE06 single point with band energies (15 atoms, 36 k-points, bands at 6 k-points): 2.1 min on 16 vCPUs (AMD EPYC).", "Our DFT code, r²SCAN single point with independent-particle optics, 2 runs (15 atoms, 96 k-points): 27 s (1 k-point for the optics, 59 empty bands) and 6.0 min (76 empty bands, k·p interpolation between the k-points) on 4 vCPUs (AMD EPYC).", "Together these used 59 vCPU-minutes."]}}